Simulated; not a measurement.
{"formula": "LiErO2", "space_group": "I4_1/amd", "property": "elastic stiffness", "method": {"name": "r²SCAN, from the stresses under strains of about 1% with the atoms relaxed, at 0 K", "program": "our DFT code", "known_error": "In our tests of r²SCAN on semiconductors and insulators without moments, the bulk modulus was typically 6% from the measured one (167 crystals), and the shear modulus 4%, mostly too high (57)."}, "notes": ["The constants are the independent ones, in Voigt's notation, with x along a and y in the plane of a and b.", "The first three moduli are a polycrystal's, as Hill's means of Reuss's and Voigt's bounds, and they give the sound speeds and the Debye temperature. The hydrostatic bulk modulus is a single crystal's, in the limit of zero pressure. The minimum conductivity is Cahill's estimate of what vibrations alone would carry in the same solid fully disordered, at high temperature, and isn't the crystal's.", "An elastically stable crystal can still have unstable vibrations.", "With 4f held in the core, any softening from those electrons' order or their response to a strain is left out. In our tests on 19 such crystals of trivalent lanthanides, eight of them elements, the bulk modulus was typically 4% from the measured one.", "The remaining notes are on the crystal's structure and ground state.", "A real form can lie above another if it is made at high pressure or temperature. DFT can also misrank two forms, as r²SCAN puts rutile above anatase, and hcp Co above bcc.", "Er is calculated as trivalent, with its 4f electrons held in the core, so their moment and levels are left out. Its PAW file is pslibrary's, regenerated with an added f projector that was set by agreement with VASP.", "The gap in r²SCAN is usually too narrow, but the 4f levels that are left out, above all Pr's and Tb's, can really lie inside a wide gap, and make the real one narrower still."], "caution": "Some of these results are doubtful; see the notes after them.", "structure": {"origin_choice": 2, "cell": {"a": 4.384, "c": 10.214}, "sites": [["Li", "4a", 0, 0.75, 0.125], ["Er", "4b", 0, 0.25, 0.375], ["O", "8e", 0, 0.25, 0.1525]], "relaxed_in": "r²SCAN", "starting_structure": "a measured one from the Crystallography Open Database"}, "values": {"bulk_modulus_GPa": 114, "shear_modulus_GPa": 60.6, "young_modulus_GPa": 154, "poisson_ratio": 0.27, "elastically_stable": true, "elastic_constants_GPa": {"C11": 264, "C12": 130, "C13": 83.8, "C33": 93.6, "C44": 65.7, "C66": 94.2}, "density_g_per_cm3": 6.98, "hydrostatic_bulk_modulus_GPa": 92.8, "bulk_modulus_bounds_GPa": [92.8, 135], "shear_modulus_bounds_GPa": [54.6, 66.7], "universal_anisotropy_index": 1.6, "bulk_over_shear_modulus": 1.88, "young_moduli_along_x_y_z_GPa": [173, 173, 58.0], "linear_compressibilities_along_x_y_z_per_TPa": [0.43, 0.43, 9.92], "longitudinal_sound_speed_km_per_s": 5.28, "transverse_sound_speed_km_per_s": 2.95, "mean_sound_speed_km_per_s": 3.28, "debye_temperature_K": 424, "minimum_lattice_thermal_conductivity_W_per_m_K": 1.2}, "ground_state": {"method": "r²SCAN", "program": "our DFT code", "energy_above_hull_meV_per_atom": 18, "magnetic_order_without_4f_moments": "none"}, "notes_on_the_results": {"notes": ["The crystal is so anisotropic that its polycrystal's bulk modulus, and what follows from that, is only a rough guide.", "The remaining notes are on the crystal's structure and ground state.", "The crystal lies 18 meV per atom above another structure of this formula, one built by analogy with a form of LiDyO₂, in space group Pnma."]}, "run_times": {"this_property": ["Our DFT code, r²SCAN relaxation in a fixed cell for the elastic constants, 2 runs (8 atoms, 200 k-points, 5 steps): 10 s each on 16 vCPUs (AMD EPYC).", "Our DFT code, r²SCAN relaxation in a fixed cell for the elastic constants, 3 runs (8 atoms, 200 k-points): from 7 s (2 steps) to 15 s (3 steps) on 4 vCPUs (AMD EPYC), summing to 35 s.", "Together these used 7.7 vCPU-minutes."]}}